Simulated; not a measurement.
{"formula": "La3Se4", "space_group": "I-43d", "property": "relaxed structure and ground state", "method": {"name": "rVV10", "program": "VASP 6.6.1", "in_general": "The crystal is relaxed with density functional theory in VASP, a plane-wave PAW code, using rVV10, a nonlocal van der Waals functional, with spin. DFT starts from a learned potential's guess (PET-MAD or PET-OMat) where that lies near the starting structure, and from the starting structure too where the guess goes far. A few collinear magnetic orders are tried wherever a moment survives, and the relaxation keeps the starting symmetry unless such an order lowers it. All this is at 0 K, for perfectly ordered crystals, without zero-point energy, spin–orbit coupling or a Hubbard U. VASP gives the energies, forces and stresses, and our own optimiser moves the atoms and the cell, with the stress corrected for the finite cutoff."}, "notes": ["This is the lowest state found from two collinear starts."], "values": {"volume_Å3_per_atom": 27.69, "density_g_per_cm3": 6.28, "formation_energy_eV_per_atom": -2.012, "band_gap_eV": 0.0, "magnetic_order": "none"}, "structure": {"cell": {"a": 9.187}, "sites": [["La", "12a", 0.375, 0, 0.25], ["Se", "16c", 0.0745, 0.0745, 0.0745]], "relaxed_in": "rVV10", "starting_structure": "a measured one from the Crystallography Open Database", "before_relaxation": {"space_group": "I-43d", "cell": {"a": 9.06}, "sites": [["La", "12a", 0.375, 0, 0.25], ["Se", "16c", 0.075, 0.075, 0.075]]}}, "measured": ["Measured at an unlisted temperature: a = 9.060 Å (Solid Compound of Transition Elements, Int. Conference Stuttgart 1979, page 114, 1973; COD 1537932). The relaxed volume is 4.3% larger. In the measured cell, the relaxed fractional coordinates put every atom within 0.01 Å of its measured place."], "notes_on_the_results": {"notes": ["Relaxed La₃Se₄: space group I-43d, 14 atoms in the primitive cell, 27.69 Å³ per atom, 6.28 g/cm³", "Neighbours: La has 8 Se (4 at 3.09 and 4 at 3.27 Å). Se has 6 La (3 at 3.09 and 3 at 3.27 Å).", "Formation energy: −2.012 eV per atom, from double hcp La (space group P6_3/mmc) and trigonal Se (space group P3_121).", "Magnetism: no moments.", "Band gap (rVV10): none, so it is a metal. The density of states at the Fermi level, averaged over about 0.1 eV, is 1.09 per eV per atom."]}, "run_times": {"this_calculation": ["VASP, rVV10 single point, 6 runs (14 atoms): from 62 s (4×4×4 k-mesh, light settings) to 4.9 min (5×5×5 k-mesh, spin-polarised) on 16 vCPUs, summing to 18 min.", "The learned potential PET-OMat, finite-difference Hessian to precondition DFT's relaxation (14 atoms): 8 s on 4 vCPUs (Intel Xeon).", "VASP, rVV10 relaxation (14 atoms, 4×4×4 k-mesh, 3 steps): 3.9 min on 16 vCPUs (AMD EPYC).", "VASP, rVV10 single point with band energies (14 atoms, 5×5×5 k-mesh, bands at 32 k-points): 5.8 min on 16 vCPUs (AMD EPYC).", "Together these used 7.3 vCPU-hours."]}}